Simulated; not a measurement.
{"formula": "Ba2NdNbO6", "space_group": "Fm-3m", "property": "Bader charges", "method": {"name": "r²SCAN, with Bader's analysis of the density", "program": "our DFT code", "known_error": "In our tests on ten compounds of lanthanides with 4f in the core, our DFT code's charge on the lanthanide was 0.03 to 0.08 e higher than VASP's, and no other element's differed by more."}, "notes": ["A Bader charge is not an oxidation state: in a salt it's usually smaller, and in an alloy it also counts how the atoms share the space.", "Our own script averages the atoms' charges, and gives any maximum of the density on a bond between two like atoms of a non-metal or metalloid to those atoms.", "The remaining notes are on the crystal's structure and ground state.", "A real form can lie above another if it is made at high pressure or temperature. DFT can also misrank two forms, as r²SCAN puts rutile above anatase, and hcp Co above bcc.", "Nd is calculated as trivalent, with its 4f electrons held in the core, so their moment and levels are left out. Its PAW file is pslibrary's, regenerated with an added f projector that was set by agreement with VASP.", "The gap in r²SCAN is usually too narrow, but the 4f levels that are left out, above all Pr's and Tb's, can really lie inside a wide gap, and make the real one narrower still."], "caution": "The crystal's structure or ground state is in some doubt; see the notes after the results.", "structure": {"cell": {"a": 8.631}, "sites": [["Ba", "8c", 0.25, 0.25, 0.25], ["Nd", "4a", 0, 0, 0], ["Nb", "4b", 0.5, 0.5, 0.5], ["O", "24e", 0.2691, 0, 0]], "relaxed_in": "r²SCAN", "starting_structure": "a calculated one from the Materials Project"}, "values": {"mean_charges_e": {"Ba": 1.6, "Nd": 2.16, "Nb": 2.88, "O": -1.37}, "mean_basin_volumes_Å3": {"Ba": 24.2, "Nd": 15.6, "Nb": 8.7, "O": 14.7}}, "ground_state": {"method": "r²SCAN", "program": "our DFT code", "energy_above_hull_meV_per_atom": 17, "magnetic_order_without_4f_moments": "none"}, "notes_on_the_results": {"notes": ["The remaining notes are on the crystal's structure and ground state.", "The crystal lies 17 meV per atom above another structure of this formula, a measured one (COD 1528499) in space group C2/m."]}, "run_times": {"this_property": ["Our DFT code, r²SCAN single point with Bader charges (10 atoms, 6×6×6 k-mesh): 12 s on 4 vCPUs (AMD EPYC)."]}}